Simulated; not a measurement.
{"formula": "SmHS", "space_group": "P-6m2", "property": "Bader charges", "method": {"name": "r²SCAN, with Bader's analysis of the density", "program": "our DFT code", "known_error": "In our tests on ten compounds of lanthanides with 4f in the core, our DFT code's charge on the lanthanide was 0.03 to 0.08 e higher than VASP's, and no other element's differed by more."}, "notes": ["A Bader charge is not an oxidation state: in a salt it's usually smaller, and in an alloy it also counts how the atoms share the space.", "Our own script averages the atoms' charges, and gives any maximum of the density on a bond between two like atoms of a non-metal or metalloid to those atoms.", "The remaining notes are on the crystal's structure and ground state.", "Sm is calculated as trivalent, with its 4f electrons held in the core, so their moment and levels are left out. Its PAW file is pslibrary's, regenerated with an added f projector that was set by agreement with VASP.", "Sm's empty 4f level may really lie below the conduction band, and narrow the gap.", "The gap in r²SCAN is usually too narrow, unless a real 4f level lies inside it."], "structure": {"cell": {"a": 3.839, "c": 3.824}, "sites": [["Sm", "1a", 0, 0, 0], ["H", "1c", "1/3", "2/3", 0], ["S", "1f", "2/3", "1/3", 0.5]], "relaxed_in": "r²SCAN", "starting_structure": "a calculated one from the Alexandria database"}, "values": {"mean_charges_e": {"Sm": 1.87, "H": -0.59, "S": -1.28}, "mean_basin_volumes_Å3": {"Sm": 16.5, "H": 7.3, "S": 25.0}}, "ground_state": {"method": "r²SCAN", "program": "our DFT code", "energy_above_hull_meV_per_atom": 0, "magnetic_order_without_4f_moments": "none"}, "run_times": {"this_property": ["Our DFT code, r²SCAN single point with Bader charges (3 atoms, 10×10×10 k-mesh): 6 s on 4 vCPUs (Intel Xeon)."]}}